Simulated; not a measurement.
{"formula": "Ti6MoIn", "space_group": "R-3m", "property": "altermagnetism and spin splitting", "method": {"name": "r²SCAN", "program": "dft", "known_error": "Its classing of a given order agreed with a second analysis for all 137 antiferromagnets in our tests, so it is as sure as the calculated order and structure."}, "notes": ["The remaining notes are on the crystal's structure and ground state.", "r²SCAN can give a metal moments that are too large, or that the real one lacks, and can choose the wrong order."], "values": {"is_altermagnet": false, "largest_spin_moment_within_a_sphere_μB": 1.27}, "structure": {"cell": {"a": 4.652, "c": 22.607}, "sites": [["Ti", "6c", 0, 0, 0.1156], ["Ti", "6c", 0, 0, 0.2475], ["Ti", "6c", 0, 0, 0.3669], ["Mo", "3a", 0, 0, 0], ["In", "3b", 0, 0, 0.5]], "relaxed_in": "r²SCAN", "starting_structure": "a calculated one from the Alexandria database"}, "ground_state": {"method": "r²SCAN", "program": "dft", "energy_above_hull_meV_per_atom": 23, "magnetic_order": "antiferromagnetic"}, "notes_on_the_results": {"notes": ["In the calculated order, spins are parallel out to 4.65 Å, and opposed in all of the Ti2–Ti2 pairs at 4.72 Å and in all of the Ti1–Ti1 pairs at 5.23 Å. That leaves out the Ti atoms with smaller moments. An element's sites are numbered as they come in the structure. The real crystal's pattern can be another.", "It isn't an altermagnet, since a translation takes one spin's atoms to the other's, which makes the two spins' bands the same at every k-point. None of the orders that were searched is one."]}}